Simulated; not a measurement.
{"series": "Sn through openings in monolayer 1T-TiS₂", "what_changes": "the opening", "about": "These values are gathered from the members' own records, and the series may have further members that aren't given here. A pair of members is compared in the methods that have both. The methods disagree on it if two put it in opposite orders, each by more than any stated margin, and it's otherwise too close to tell if one is within that margin. Signs are counted likewise. A percentage is null where the mean size is within the margin. Agreement between methods doesn't show that they're right.", "quantities": [{"quantity": "the barrier for one neutral atom to pass through, from where it lands on the upper face (0 where it falls into the opening; a low one can hide a deep trap, as it leaves out the energy to get away), in eV", "methods_and_checks": ["Plane-wave PAW DFT in our DFT code, on a neutral, free-standing sheet. r²SCAN+rVV10 (in TaS₂ and NbS₂, rev-vdW-DF2) relaxed the minima and paths, which the learned potential PET-MAD-S 1.6 proposed, and the other functionals are single points at its structures. The barriers are unchecked, as we found no measured one for a metal's passage through a known opening. Against related measurements, mostly on supported sheets or bulk crystals, r²SCAN+rVV10 missed two of our marks. Taking a top under the free atom's energy plus 0.3 eV as passable, it gave 4 of 5 reported outcomes (3 of them inferred with DFT's help), but not the only one that was blocked, Au at bilayer silica. For K on graphene it gave a binding 46% (0.46 eV) stronger, and a height just over 7% lower, than those on graphite, against marks of 25% and 7%. It met our marks on 6 bond lengths in graphene's holes (1.2% off on average; 4 are EXAFS fits of N-doped carbon powders) and on adatoms' sites and magnetism (5 of 6 right, but not Co's site). The search can miss a lower path or minimum. A second one, with other random starts and twice the effort, moved 5 of 58 random cases' barriers by over 0.1 eV: one down by 0.4 eV (53%), and four up by 8 to 14%. Another learned potential led DFT to a barrier over 0.1 eV lower in 2 of 27 (by 4 to 5%), and to such a deeper minimum in 1 of 28 (by 7% of its binding). Cells about twice as large moved 10 barriers by 0.05 eV on average (1.5% of their mean, but 45% of the smallest), and their binding energies by up to 7%, though the cases that depend most on the k-mesh weren't among them. In 4 cases VASP, on the same structures, differed by up to 0.02 eV in the barrier (at most 8%) and up to 0.13 eV in the binding energy (29% of that one)."], "members": [{"member": "no defect", "r²SCAN+rVV10": 4.47, "HSE06+rVV10": 4.23, "rev-vdW-DF2": 4.25, "RPBE": 4.08}, {"member": "one S vacancy in the upper face", "r²SCAN+rVV10": 3.28, "HSE06+rVV10": 2.93, "rev-vdW-DF2": 3.24, "RPBE": 3.19}]}, {"quantity": "the atom's binding energy in the deepest minimum that was found at the opening with the sheet's atoms in their places, from the free atom (positive where it binds), in eV", "methods_and_checks": ["Plane-wave PAW DFT in our DFT code, on a neutral, free-standing sheet. r²SCAN+rVV10 (in TaS₂ and NbS₂, rev-vdW-DF2) relaxed the minima and paths, which the learned potential PET-MAD-S 1.6 proposed, and the other functionals are single points at its structures. The barriers are unchecked, as we found no measured one for a metal's passage through a known opening. Against related measurements, mostly on supported sheets or bulk crystals, r²SCAN+rVV10 missed two of our marks. Taking a top under the free atom's energy plus 0.3 eV as passable, it gave 4 of 5 reported outcomes (3 of them inferred with DFT's help), but not the only one that was blocked, Au at bilayer silica. For K on graphene it gave a binding 46% (0.46 eV) stronger, and a height just over 7% lower, than those on graphite, against marks of 25% and 7%. It met our marks on 6 bond lengths in graphene's holes (1.2% off on average; 4 are EXAFS fits of N-doped carbon powders) and on adatoms' sites and magnetism (5 of 6 right, but not Co's site). The search can miss a lower path or minimum. A second one, with other random starts and twice the effort, moved 5 of 58 random cases' barriers by over 0.1 eV: one down by 0.4 eV (53%), and four up by 8 to 14%. Another learned potential led DFT to a barrier over 0.1 eV lower in 2 of 27 (by 4 to 5%), and to such a deeper minimum in 1 of 28 (by 7% of its binding). Cells about twice as large moved 10 barriers by 0.05 eV on average (1.5% of their mean, but 45% of the smallest), and their binding energies by up to 7%, though the cases that depend most on the k-mesh weren't among them. In 4 cases VASP, on the same structures, differed by up to 0.02 eV in the barrier (at most 8%) and up to 0.13 eV in the binding energy (29% of that one)."], "members": [{"member": "no defect", "r²SCAN+rVV10": 3.45, "HSE06+rVV10": 3.15, "rev-vdW-DF2": 3.52, "RPBE": 2.89}, {"member": "one S vacancy in the upper face", "r²SCAN+rVV10": 3.24, "HSE06+rVV10": 3.25, "rev-vdW-DF2": 3.25, "RPBE": 2.63}]}]}